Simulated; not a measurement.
{"formula": "TaSeS", "space_group": "R3m", "property": "electric field gradients and quadrupole couplings", "method": {"name": "r²SCAN+rVV10", "program": "dft", "known_error": "In our tests on 74 crystals, none a known magnet or with a U, 83 quadrupole couplings lay typically 10% from the measured ones, but small ones can be far off, and in four salts with nearly degenerate d orbitals Fe's Mössbauer splittings were mostly 1.6 to 3 times too large."}, "notes": ["The gradients are for atoms at rest. Vzz is the tensor's principal value of largest size. A coupling is the size of eQVzz/h, for the isotope's tabulated quadrupole moment Q (Stone, IAEA, INDC(NDS)-0833, 2021).", "Spin–orbit coupling is left out, which can move the gradients at and beside Ta. In our tests it moved some heavy elements' by next to nothing, and Bi's in Bi₂Se₃ by over half.", "The gradients are those of the magnetic state, whose order, uneven filling of the orbitals or slight distortion can give a site a gradient or an asymmetry that the structure's symmetry forbids. Where it makes a site's atoms differ, the largest is given. An NQR line leaves out the hyperfine field of that order, which would split it.", "The remaining notes are on the crystal's structure and ground state.", "The magnetic orders were compared without spin–orbit coupling, which is strong on Ta, and can change which is lowest."], "caution": "Some of these results are doubtful; see the notes after them.", "structure": {"cell": {"a": 3.39, "c": 19.016}, "sites": [["Ta", "3a", 0, 0, 0], ["Se", "3a", 0, 0, 0.2435], ["S", "3a", 0, 0, 0.4126]], "relaxed_in": "r²SCAN+rVV10", "starting_structure": "a calculated one from the Open Quantum Materials Database"}, "values": {"sites": {"Ta": {"Vzz_1e21_V_per_m2": -15.7, "asymmetry": 0.0, "isotope": "181Ta", "quadrupole_coupling_size_MHz": 1205, "highest_NQR_line_MHz": 258}, "Se": {"Vzz_1e21_V_per_m2": -7.64, "asymmetry": 0.0}, "S": {"Vzz_1e21_V_per_m2": -2.74, "asymmetry": 0.0, "Vzz_axis": "along c", "isotope": "33S", "quadrupole_coupling_size_MHz": 4.59, "highest_NQR_line_MHz": 2.3}}}, "ground_state": {"method": "r²SCAN+rVV10", "program": "dft", "energy_above_hull_meV_per_atom": 7, "magnetic_order": "ferromagnetic", "kind_of_order_is_decided_in_this_method": false}, "notes_on_the_results": {"notes": ["By Löwdin's projections, S's p orbital along the axis of Vzz holds 1.55 electrons, and the two across it 1.46 each on average. These counts move charge from anions to cations, so they compare only between sites with like neighbours, and to about 0.03 electron. In our tests an imbalance of under 0.2 electron followed the gradient poorly.", "At Ta and Se, a coarser mesh of k-points may change the gradient by up to a quarter, or by 0.04 × 10²¹ V/m² where it is small.", "The remaining notes are on the crystal's structure and ground state.", "Another structure of this formula, one from our own calculations in space group Pmma, lies 5 meV per atom below the crystal.", "The magnetic order is undecided, since the lowest states are too close to rank with confidence. DFT often gives a metal weak moments that the real one lacks, so this one's may not be real."]}, "run_times": {"this_property": ["r²SCAN+rVV10 single point with electric field gradients, 2 runs (3 atoms, spin-polarised): 48 s (6,250 k-points) and 1.9 min (17,150 k-points) on 16 vCPUs (AMD EPYC).", "r²SCAN+rVV10 single point (3 atoms, 4,000 k-points, spin-polarised): 33 s on 16 vCPUs (AMD EPYC).", "Together these used 52 vCPU-minutes."]}}